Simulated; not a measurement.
{"film": "amorphous InGaZnO₄ of low density (5.53 g/cm³)", "defect": "one added H", "method": "Plane-wave PAW DFT in VASP 6.6.1, with the potentials In_d, Ga_d_GW, Zn, O and H, at 450 eV, in a periodic amorphous cell of about 72 metal atoms, made self-consistent at the one k-point (¼, ¼, ¼). Each run begins with a rough one in PBEsol, which in a charged cell gives a BRMIX warning, as it starts from neutral atoms. Every run is a single point at a structure that r²SCAN relaxed in our DFT code, in a cell that a learned potential had quenched. A defect's structure is a minimum from a search about one site. It needn't be the lowest there, nor its charge the stable one. The cell has one defect for about 100 O, and a uniform background cancels any charge. Its O are matched to the perfect film's by the least movement, which also names any vacant site, and a distance from the defect is from the nearest of that site and its H. r²SCAN and LAK are meta-GGAs, and HSE06 is a screened hybrid. A quadrupole coupling, as NMR sees it, is C_Q = eQV_zz/h, where V_zz is the largest principal value in size of the electric field gradient at the nucleus, with the atoms at rest and no spin. η is that tensor's asymmetry, from 0 to 1, and near 1 the sign of C_Q means little. Q is 2.85783 for ²H, −25.58 for ¹⁷O, 772 for ¹¹⁵In, 107 for ⁷¹Ga and 122 for ⁶⁷Zn, in mb (Pyykkö, Mol. Phys. 116, 1328, 2018), the last good to 8%. The cores are frozen, so their polarisation is left out. The atoms described are any H, any hydroxyl's O, the nearest metal to any H on metal and, where electrons are trapped, the nearby metal or pair of metals whose spheres gain most s electrons in r²SCAN. Beside an H, those must also match the metals that hold the electrons in our DFT code. If that leaves no O or no metal, the most changed one is added, which is that within 4 Å whose 1s level the defect moves most, up or down. In, Ga and Zn count as bonded to O within 2.65, 2.35 and 2.5 Å, and to H within 2.45, 2.2 and 2.25, and H to O within 1.3.", "film's_making": "The film is modelled by 8 cubic, periodic and stoichiometric cells of 168 atoms, with no surface and no hydrogen of their own. A learned potential cooled each from a melt, at 10 K/ps from 1,900 to 700 K, in a swollen box that it then released, which left it less dense, with wider voids. r²SCAN relaxed the cells to zero pressure, though a cube keeps a shear stress of about 1 GPa, and aged them: it put a vacancy (neutral, and +2) or a proton at each O, or a hydride beside each metal atom, relaxed, undid that and relaxed again, and kept any form that was over 0.04 eV lower with no O–O or metal–metal bond. A wider search can still find lower ones. A sputtered or ALD film isn't made so, and its structure may differ.", "known_errors": "Against PySCF's r²SCAN with all electrons in 11 small molecules, the gradients at In, Ga and Zn were on average 10 to 12% too small with the usual potentials, and 2 to 4% with semicore ones, which free the next s and p shells. With either they were about 4% too small at O, and 3% too large at H. In four cells of amorphous InGaZnO₄, semicore potentials raised In's by 10%, Ga's by 9% and Zn's by 4%. No value here is corrected for that. In five defects' cells with the usual potentials, a cutoff of 600 eV or four k-points moved an element's in r²SCAN by under 1% on average. No larger cell was tried, and no second code has repeated a film.", "lab_check": "Against seven measured couplings of Zn, Ga and O in crystalline oxides and hydroxides, r²SCAN's median miss was 20%, which misses our bar of 15%, LAK's 20% and HSE06's 18%. r²SCAN's were 20 to 26% too small at three Ga, 43% at the one Zn, and up to 17% too large at three O. With semicore potentials, which we tried afterwards, its median miss was 18%. We found none at In or H, or in a film.", "series": "Quadrupole couplings: added H atoms in amorphous InGaZnO₄ of low density (5.53 g/cm³)", "cell": {"name": "cell 2, site 116", "atoms_with_no_defect": "In24 Ga24 Zn24 O96", "side_Å": 12.94, "film's_density_g/cm³": 5.53}, "charge": "+1", "hydrogen_is": "a hydroxyl", "atoms_within_4_Å_of_the_defect_or_described_below,_by_their_numbers_in_this_cell,_xyz_in_Å": "H 168: 0.00 0.00 0.00; O 148: -0.67 0.52 -0.46; Zn 48: 0.11 0.48 -2.35; O 144: 2.21 0.12 -1.07; O 103: 1.29 1.90 1.01; Ga 44: -2.56 0.13 0.01; Ga 25: -0.50 2.48 0.67; O 116: 1.98 -1.42 1.77; O 146: -2.12 1.76 1.36; In 19: 2.95 0.42 1.01; O 84: -0.45 -1.35 -2.87; Zn 64: 0.94 -2.82 1.23; O 87: -2.88 -1.40 -1.04; O 164: -2.99 -0.72 1.59; Zn 49: -2.12 0.55 2.98; Zn 68: 2.70 1.95 -1.61; O 72: 1.19 2.08 -2.87; O 120: -1.06 3.50 -0.79; O 101: -3.35 1.37 -1.10; Zn 69: 1.17 2.14 2.94; O 82: -0.17 -3.82 0.19; Ga 36: 2.96 -0.94 -2.41", "nuclei": [{"nucleus": "²H of atom 168", "is": "a hydroxyl's H", "neighbours_(and_how_many_O_each_metal_has)": "nearest O at 0.967 and 2.46 Å; its O has Ga at 1.98 Å (5 O), Zn at 2.04 Å (5 O), Ga at 2.26 Å (5 O)", "C_Q_MHz": {"r²SCAN": 0.298, "LAK": 0.298, "HSE06": 0.3}, "η": {"r²SCAN": 0.03, "LAK": 0.03, "HSE06": 0.03}}, {"nucleus": "¹⁷O of atom 148", "is": "a hydroxyl's O", "neighbours_(and_how_many_O_each_metal_has)": "Ga at 1.98 Å (5 O), Zn at 2.04 Å (5 O), Ga at 2.26 Å (5 O); H at 0.967 Å", "from_the_defect_Å": 0.97, "in_the_perfect_film": "Ga at 1.87 Å (5 O), Zn at 1.92 Å (5 O), Ga at 1.93 Å (5 O)", "moved_from_there_Å": 0.13, "in_the_perfect_film_in_r²SCAN": {"C_Q_MHz": 4.6, "η": 0.35}, "C_Q_MHz": {"r²SCAN": -6.29, "LAK": -6.55, "HSE06": -6.29}, "η": {"r²SCAN": 0.53, "LAK": 0.49, "HSE06": 0.54}}, {"nucleus": "⁷¹Ga of atom 44", "is": "the most changed metal within 4 Å", "neighbours": "O at 1.84, 1.84, 1.89, 1.98 and 2.15 Å; nearest metal Zn at 3.03 Å", "from_the_defect_Å": 2.56, "in_the_perfect_film": "O at 1.86, 1.87, 1.88, 1.91 and 2.23 Å; nearest metal Ga at 2.99 Å", "moved_from_there_Å": 0.1, "in_the_perfect_film_in_r²SCAN": {"C_Q_MHz": -14.5, "η": 0.99}, "C_Q_MHz": {"r²SCAN": -21.1, "LAK": -21.2, "HSE06": -22.0}, "η": {"r²SCAN": 0.89, "LAK": 0.88, "HSE06": 0.88}}], "other_atoms_within_4_Å": {"columns": "the atom (and its neighbours), its distance from the defect in Å, C_Q in MHz in the perfect film in r²SCAN, the same here in r²SCAN, LAK and HSE06, and η here in r²SCAN", "rows": ["Zn 48 (5 O) 2.40 17.5 -18.8 -19.3 -19.6 0.58", "O 144 (InGaZn2) 2.46 -3.46 -3.34 -3.15 -3.52 0.82", "O 103 (InGaZn) 2.51 -3.67 -4.37 -4.10 -4.63 0.75", "Ga 25 (5 O) 2.61 9.6 16.8 17.2 17.7 0.80", "O 116 (In2GaZn) 3.01 2.96 3.07 2.82 3.19 0.77", "O 146 (InGa2Zn) 3.07 -3.11 -2.91 -2.79 -3.06 0.37", "In 19 (6 O) 3.14 120 116 114 121 0.31", "O 84 (InGaZn) 3.21 5.79 5.93 5.52 6.13 0.34", "Zn 64 (3 O) 3.21 -50.0 47.8 48.1 -50.6 0.98", "O 87 (In2Ga) 3.37 5.40 5.34 4.83 5.60 0.44", "O 164 (Ga2Zn) 3.46 -5.31 -5.24 -4.93 -5.50 0.46", "Zn 49 (5 O) 3.70 -22.7 -20.6 -21.0 -21.5 0.59", "Zn 68 (4 O) 3.70 -21.1 -21.4 -21.6 -22.2 0.85", "O 72 (In2Zn2) 3.74 1.81 -1.45 1.36 1.55 0.96", "O 120 (GaZn2) 3.75 -3.36 -3.79 -3.60 -3.96 0.59", "O 101 (Ga2Zn) 3.79 -4.08 -4.32 -4.08 -4.50 0.83", "Zn 69 (5 O) 3.82 -19.4 -20.4 -20.7 -21.3 0.39", "O 82 (InZn2) 3.83 4.49 4.35 4.11 4.44 0.48", "Ga 36 (4 O) 3.93 -15.9 -16.2 -16.0 -16.6 0.44"]}, "run_times": ["r²SCAN ground state, with core levels and field gradients, in VASP, 2 runs (168 to 169 atoms): 448 to 1,280 s each on 16 vCPUs (Intel Xeon).", "LAK ground state, with core levels and field gradients, in VASP (169 atoms): 1,069 s on 16 vCPUs (Intel Xeon).", "HSE06 ground state, with core levels and field gradients, in VASP (169 atoms): 2,749 s on 16 vCPUs (Intel Xeon)."]}